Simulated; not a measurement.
{"formula": "Ba3SbN", "space_group": "P6_3/mmc", "property": "point defect", "of": {"defect": "La on Ba's site"}, "method": {"name": "r²SCAN+rVV10 supercell at one k-point, searched from several starting structures in PBEsol, relaxed in VASP, given its energies by single points in our DFT code, corrected for its size, and set against HSE06's band edges", "program": "VASP 6.6.1 for the supercells' structures, with our DFT code for their energies, our DFT code for the band edges and the permittivity, and pydefect 0.10.1 for the correction", "known_error": "Twenty donors' levels were 0.15 eV from measured ones on average, but the seven deeper than 0.1 eV were 0.4 off and the worst 1.4; formation energies were 0.5 eV off for Schottky and Frenkel pairs, nearly all in halides, and a like calculation of neutral oxygen vacancies was 0.8 eV off. All those tests but the oxygen vacancies' had VASP's energies for the supercells, and not our DFT code's. The cells weren't relaxed again in our DFT code, which would usually change the energies only slightly."}, "notes": ["Charges from +1 to −1 were calculated, in a supercell of 50 atoms whose images lie 10.0 Å apart. There, at one mean-value k-point, away from Γ, VASP relaxed nine defect structures with PBEsol, and then, with r²SCAN+rVV10, the best at each charge that the defect held. A relaxation stops, often at its first step in the second functional, once it is predicted to gain under 4 meV more in the first or 8 meV in the second, and that gain is counted. One that runs out of steps may have up to 50 meV left. The size correction (after Kumagai and Oba) uses a static permittivity of 25 to 49 by axis.", "Only the nearest neighbours are listed, so longer bonds may be left out.", "The remaining notes are on the crystal's structure and ground state.", "Without spin–orbit coupling, a narrow gap in r²SCAN+rVV10 of a compound of Sb, Te, Hg or Tl can be too wide as well as too narrow."], "caution": "Some of these results are doubtful; see the notes after them.", "values": {"host_band_gap_eV": 1.43, "stable_charges": [1, 0], "further_charges_may_be_stable": true, "transition_levels": [{"charges": "+1/0", "above_valence_band_eV": 1.43, "below_conduction_band_eV": 0.01, "kind": "shallow donor"}], "formation_energy_with_fermi_level_at_valence_band_top_eV": {"+1": -0.8, "0": 0.62}, "formation_energy_with_fermi_level_in_mid_gap_eV": -0.09, "growth_for_these_energies": {"favours_the_defect": "most", "chemical_potentials_from_elements_at_0_K_eV": {"La": -0.89, "Ba": 0.0}, "in_equilibrium_with": ["elemental Ba", "solid Ba₅Sb₃ from the Materials Project", "solid LaN from our own calculations"]}}, "structure": {"cell": {"a": 7.529, "c": 6.627}, "sites": [["Ba", "6h", 0.8396, 0.6792, 0.25], ["Sb", "2c", "1/3", "2/3", 0.25], ["N", "2a", 0, 0, 0]], "relaxed_in": "r²SCAN+rVV10", "starting_structure": "a calculated one from the Materials Project"}, "ground_state": {"method": "r²SCAN+rVV10", "program": "our DFT code", "energy_above_hull_meV_per_atom": 0, "magnetic_order": "none"}, "notes_on_the_results": {"notes": ["Aligned by the mean electrostatic potential, HSE06's valence-band top lies 0.28 eV below r²SCAN+rVV10's, and its conduction-band bottom 0.24 eV above r²SCAN+rVV10's, whose gap is 0.92 eV with the supercell's settings. These values leave out spin–orbit coupling, which narrows the ground state's gap by 0.09 eV. Unless it is said below, a deep level stays put while those edges move, so its depth changes by that edge's shift.", "The formation energies and levels are from single points in our DFT code with r²SCAN+rVV10, at the same k-point, on the structures that VASP relaxed: the perfect cell's and the defect's at a charge of +1. The elements' energies are our DFT code's too, as the chemical potentials are. The structures, the spins, the orbitals that decide which states count and the band masses are VASP's. So are r²SCAN's own gap and band edges above.", "The level (+1/0) is shallow: no deeper state of its electron was found by a search that began in PBEsol, and a hydrogen-like model with a calculated band mass of 0.36 free-electron masses binds it by under 0.01 eV.", "At a charge of +1, it has 2 N at 2.26 Å, where Ba had 2 N at 2.67 Å, and lies 0.3 Å off the site.", "Where La has a partly filled d or f shell, its levels are less sure, since r²SCAN misplaces such a shell. At a charge of −1 the extra electrons spread widely from each of the search's usual starting structures that settled in PBEsol, whose conduction band lies too low. So three distorted starting structures were relaxed again at a k-point where that band lies 0.32 eV higher. None gave a settled structure with those electrons localised in the gap. A DX centre isn't ruled out.", "N₂ is taken as no richer than at 1000 K and 1 bar, and all else is at 0 K. With the Fermi level less than 0.80 eV above the valence-band top its energy is below zero, so it would form until it had pushed the Fermi level back.", "The remaining notes are on the crystal's structure and ground state.", "Learned potentials relaxed some other structures of this formula and put them higher, and DFT didn't calculate them, so one may still be lower."]}, "run_times": {"this_property": ["Our DFT code, r²SCAN single point, 2 runs (10 atoms): 8 s (36 k-points) and 11 s (150 k-points) on 4 vCPUs.", "Our DFT code, r²SCAN single point with band energies, 2 runs (10 atoms, 36 k-points): 10 s (bands at 3 k-points) and 16 s (bands at 40 k-points) on 4 vCPUs (AMD EPYC).", "Our DFT code, HSE06 single point with band energies (10 atoms, 4×4×4 k-mesh, bands at 2 k-points): 89 s on 16 vCPUs (AMD EPYC).", "Our DFT code, r²SCAN single point with band energies (10 atoms, 80 k-points, bands at 4 k-points): 9 s on 4 vCPUs (AMD EPYC).", "Our DFT code, r²SCAN DFPT Γ-point phonons, permittivity and Born charges with their ground state (10 atoms, 80 k-points, 252-point k-mesh for the density and further k-points of its own for the field's response): 62 s on 16 vCPUs (AMD EPYC).", "pydefect, finite-size charge corrections, 8 runs: 2 s each on 4 vCPUs (AMD EPYC), summing to 16 s.", "Our DFT code, r²SCAN+rVV10 single point, 2 runs (50 atoms, 1 k-point): 17 s and 42 s (charged cell) on 4 vCPUs (Intel Xeon).", "Our DFT code, r²SCAN+rVV10 single point with band energies (10 atoms, 80 k-points, bands at 4 k-points): 8 s on 4 vCPUs (Intel Xeon).", "Its runs, timed or not, include those on the perfect crystal, and any on an element, but not those behind its hull of competing phases."]}}